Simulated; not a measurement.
{"formula": "Sc2Se3", "space_group": "Fddd", "property": "point defect", "of": {"defect": "Hf on Sc's site", "site": ["Sc", "16g", 0.125, 0.125, 0.042]}, "method": {"name": "r²SCAN supercell at one k-point, searched from several starting structures in PBEsol, corrected for its size, and set against HSE06's band edges", "program": "VASP 6.6.1, with our DFT code for the band edges and the permittivity, and pydefect 0.10.1 for the correction", "known_error": "Twenty donors' levels were 0.15 eV from measured ones on average, but the seven deeper than 0.1 eV were 0.4 off and the worst 1.4; formation energies were 0.5 eV off for Schottky and Frenkel pairs, nearly all in halides, and a like calculation of neutral oxygen vacancies was 0.8 eV off."}, "notes": ["Charges from +1 to −1 were calculated, in a supercell of 60 atoms whose images lie 10.9 Å apart. There, at one mean-value k-point, away from Γ, VASP relaxed nine defect structures with PBEsol, and then, with r²SCAN, the best at each charge that the defect held. A relaxation stops, often at its first step in the second functional, once it is predicted to gain under 4 meV more in the first or 8 meV in the second, and that gain is counted. One that runs out of steps may have up to 50 meV left. The size correction (after Kumagai and Oba) uses a static permittivity of 21 to 22 by axis. Of two sites it is on the one that is lowest at a charge of +1, by 0.08 eV in PBEsol. Its other charges were started only there, and on another site its levels may differ.", "Only the nearest neighbours are listed, so longer bonds may be left out."], "caution": "Some of these results are doubtful; see the notes after them.", "structure": {"origin_choice": 2, "cell": {"a": 7.724, "b": 10.88, "c": 23.077}, "sites": [["Sc", "16g", 0.125, 0.125, 0.042], ["Sc", "16g", 0.125, 0.125, 0.3762], ["Se", "16e", 0.3704, 0.125, 0.125], ["Se", "32h", 0.1198, 0.3722, 0.2066]], "relaxed_in": "r²SCAN", "starting_structure": "a calculated one from the Materials Project"}, "values": {"host_band_gap_eV": 1.46, "stable_charges": [1, 0], "further_charges_may_be_stable": true, "transition_levels": [{"charges": "+1/0", "above_valence_band_eV": 1.44, "below_conduction_band_eV": 0.02, "kind": "shallow donor"}], "formation_energy_with_fermi_level_at_valence_band_top_eV": {"+1": -1.36, "0": 0.09}, "formation_energy_with_fermi_level_in_mid_gap_eV": -0.63, "growth_for_these_energies": {"favours_the_defect": "most", "chemical_potentials_from_elements_at_0_K_eV": {"Hf": -0.66, "Sc": -1.92}, "in_equilibrium_with": ["solid HfSe (structure by analogy)", "solid HfSe₂ from the Materials Project"]}}, "ground_state": {"method": "r²SCAN", "program": "our DFT code", "energy_above_hull_meV_per_atom": 0, "magnetic_order": "none"}, "notes_on_the_results": {"notes": ["Aligned by the mean electrostatic potential, HSE06's valence-band top lies 0.20 eV below r²SCAN's, and its conduction-band bottom 0.27 eV above r²SCAN's, whose gap is 0.99 eV with the supercell's settings. Unless it is said below, a deep level stays put while those edges move, so its depth changes by that edge's shift.", "The level (+1/0) is shallow: no deeper state of its electron was found by a search that began in PBEsol, and a hydrogen-like model with a calculated band mass of 0.52 free-electron masses binds it by roughly 0.016 eV.", "At a charge of +1, it has 6 Se at 2.67 Å, where Sc had 6 Se at 2.69 to 2.73 Å.", "Where Hf has a partly filled d or f shell, its levels are less sure, since r²SCAN misplaces such a shell. At a charge of −1 the extra electrons spread widely from each of the search's usual starting structures that settled in PBEsol, whose conduction band lies too low. So four distorted starting structures were relaxed again at a k-point where that band lies 0.21 eV higher. None gave a settled structure with those electrons localised in the gap. A DX centre isn't ruled out.", "With the Fermi level less than 1.36 eV above the valence-band top its energy is below zero, so it would form until it had pushed the Fermi level back.", "The remaining notes are on the crystal's structure and ground state.", "At its size, the gap in r²SCAN is typically 20 to 40% too narrow, by our tests, and can be under half the real one."]}, "run_times": {"this_property": ["Our DFT code, r²SCAN single point (20 atoms, 25 k-points): 17 s on 4 vCPUs (Intel Xeon Platinum 8488C).", "Our DFT code, HSE06 single point (20 atoms, 32 k-points): 48 min on 32 vCPUs (AMD EPYC).", "Our DFT code, r²SCAN single point with band energies (20 atoms, 63 k-points, bands at 4 k-points): 27 s on 4 vCPUs (AMD EPYC).", "Our DFT code, r²SCAN DFPT Γ-point phonons, permittivity and Born charges with their ground state (20 atoms, 48 k-points, further k-points of its own for the field's response): 8 s on one H100 GPU.", "pydefect, finite-size charge corrections, 8 runs: 2 to 4 s each on 4 vCPUs, summing to 24 s.", "Its runs, timed or not, include those on the perfect crystal, and any on an element, but not those behind its hull of competing phases."]}}